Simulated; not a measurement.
{"formula": "ScMgZrZn", "space_group": "F-43m", "property": "orbital make-up of the electronic states", "method": {"name": "r²SCAN, with Löwdin's projections of the states", "program": "our DFT code", "known_error": "In our tests on 61 crystals, our DFT code and VASP agreed within 0.05 eV on a centre and 1 point on a share nine times in ten, but another choice of orbitals often changes a share by 10 to 60% of itself, and typically moves a centre by 0.1 eV, or by 0.3 for an early metal's d and 0.7 for a metal's p."}, "notes": ["Our DFT code projects the states on free atoms' orbitals, made orthogonal by Löwdin's method, and our own script averages over energy, so counts and shares are approximate.", "A shell's centre is the mean energy of the middle 80% of its filled states, over all its element's atoms, and its marks are the means around their 10% and 90% points. Its count includes its share of the bonds, so a formally empty shell has one too.", "In our tests against measurement (in arXiv:1505.05245 and arXiv:2007.11150), r²SCAN put the d states of Zn and Cd 1.6 to 3.2 eV too high.", "Energies are from the Fermi level, and states are counted down to −17 eV. A shell may have gaps between its marks, so its centre is a mean and needn't be a level. Weight in a distant band can pull a mark far out, and the centre too.", "Densities of states are of both spins, and are converged to about 5%, except beside narrow peaks and in dips. Those at the Fermi level are averaged over about 0.1 eV, so beside a steep edge they take in its tail.", "The rest of the states lies in shells that aren't named, such as most elements' outer s, or in no orbital, as between the atoms. Most metals' empty p shells aren't projected on, so their neighbours' counts and shares take in part of that weight.", "The d shell of Sc is wide enough to take in part of the neighbours' states, so its weight in the filled states and at the Fermi level can be too high."], "caution": "The crystal's structure or ground state is in some doubt; see the notes after the results.", "structure": {"cell": {"a": 6.848}, "sites": [["Sc", "4a", 0, 0, 0], ["Mg", "4c", 0.25, 0.25, 0.25], ["Zr", "4b", 0.5, 0.5, 0.5], ["Zn", "4d", 0.75, 0.75, 0.75]], "relaxed_in": "r²SCAN", "starting_structure": "a calculated one from the Alexandria database"}, "values": {"filled_shells": {"Sc 3d": {"electrons_per_atom": 2.1, "centre_eV": -1.25, "lower_mark_eV": -3.6, "upper_mark_eV": -0.2}, "Zr 4d": {"electrons_per_atom": 3.7, "centre_eV": -1.41, "lower_mark_eV": -3.6, "upper_mark_eV": -0.3}, "Zn 3d": {"electrons_per_atom": 9.9, "centre_eV": -6.95, "lower_mark_eV": -7.0, "upper_mark_eV": -6.9}}, "states_at_the_fermi_level_per_eV_per_atom": 0.57, "mean_states_per_eV_per_atom_in_ranges_from_the_fermi_level": {"−1.5 to 0 eV": 0.82, "−0.3 to 0 eV": 0.68, "0 to 0.3 eV": 0.59, "0 to 1.5 eV": 0.76}, "shares_at_the_fermi_level_percent": {"Sc 3d": 41, "Zr 4d": 38, "Zn 3d": 1, "the rest": 20}, "states_at_the_fermi_level_per_eV_per_atom_of_its_element": {"Sc 3d": 0.94, "Zr 4d": 0.87, "Zn 3d": 0.014}}, "ground_state": {"method": "r²SCAN", "program": "our DFT code", "energy_above_hull_meV_per_atom": 103, "magnetic_order": "antiferromagnetic"}, "notes_on_the_results": {"notes": ["Within 1.5 eV of the Fermi level the density of states, per eV and atom and averaged over about 0.1 eV, is highest (1.17) at +0.85 eV. Within 1.5 eV of the Fermi level it is lowest (0.37) at +0.50 eV.", "The remaining notes are on the crystal's structure and ground state.", "Only some starts reach its moments, and DFT often gives such a metal moments that the real one lacks, so this one's may not be real."]}, "run_times": {"this_property": ["Our DFT code, r²SCAN single point with density of states, 3 runs (8 atoms, 1,960-point k-mesh for the density of states, spin-polarised): from 75 s to 4.3 min (both of those: 968 k-points) on 16 vCPUs (Intel Xeon), summing to 7.7 min."]}}